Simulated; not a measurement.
{"formula": "CsCaI2Cl", "space_group": "P4/mmm", "property": "orbital make-up of the electronic states", "method": {"name": "r²SCAN+rVV10, with Löwdin's projections of the states", "program": "our DFT code", "known_error": "In our tests on 61 crystals, our DFT code and VASP agreed within 0.05 eV on a centre and 1 point on a share nine times in ten, but another choice of orbitals often changes a share by 10 to 60% of itself, and typically moves a centre by 0.1 eV, or by 0.3 for an early metal's d and 0.7 for a metal's p."}, "notes": ["Our DFT code projects the states on free atoms' orbitals, made orthogonal by Löwdin's method, and our own script averages over energy, so counts and shares are approximate.", "A shell's centre is the mean energy of the middle 80% of its filled states, over all its element's atoms, and its marks are the means around their 10% and 90% points. Its count includes its share of the bonds, so a formally empty shell has one too.", "Energies are from the valence-band top, and states are counted down to −17 eV. A shell may have gaps between its marks, so its centre is a mean and needn't be a level. Weight in a distant band can pull a mark far out, and the centre too.", "The shares of the highest filled and the lowest empty state are means over any states that are degenerate with them. Those within 0.3 eV can differ, since a flatter band nearby can outweigh that state.", "The rest of the states lies in shells that aren't named, such as most elements' outer s, or in no orbital, as between the atoms. Most metals' empty p shells aren't projected on, so their neighbours' counts and shares take in part of that weight.", "The empty d shell of Ca is projected on for the shares, and not for the counts.", "The empty d shell of Cs isn't projected on, so the other atoms' shares take in part of that weight.", "The d shell of Ca is wide enough to take in part of the neighbours' states, so its weight in the filled states can be too high.", "These states are calculated without spin–orbit coupling, which would split Cs 5p and I 5p.", "The remaining notes are on the crystal's structure and ground state.", "The gap of a halide in r²SCAN+rVV10 is typically 25 to 35% too narrow, by our tests.", "With spin–orbit coupling a gap in r²SCAN+rVV10 is usually too narrow, so it needn't be nearer the real one than the gap without."], "values": {"filled_shells": {"Cs 5p": {"electrons_per_atom": 6.0, "centre_eV": -7.17, "lower_mark_eV": -7.2, "upper_mark_eV": -7.1}, "I 5p": {"electrons_per_atom": 5.7, "centre_eV": -1.0, "lower_mark_eV": -2.0, "upper_mark_eV": -0.4}, "Cl 3p": {"electrons_per_atom": 5.8, "centre_eV": -1.97, "lower_mark_eV": -2.8, "upper_mark_eV": -0.8}}, "shares_within_0.3_eV_of_the_valence_band_top_percent": {"I 5p": 97, "Cl 3p": 1, "the rest": 1}, "shares_within_0.3_eV_of_the_conduction_band_bottom_percent": {"Ca 3d": 79, "I 5p": 1, "the rest": 20}, "shares_of_the_highest_filled_state_percent": {"I 5p": 100}, "shares_of_the_lowest_empty_state_percent": {"Ca 3d": 79, "the rest": 21}}, "structure": {"cell": {"a": 6.184, "c": 5.299}, "sites": [["Cs", "1a", 0, 0, 0], ["Ca", "1d", 0.5, 0.5, 0.5], ["I", "2e", 0, 0.5, 0.5], ["Cl", "1c", 0.5, 0.5, 0]], "relaxed_in": "r²SCAN+rVV10", "starting_structure": "a calculated one, made by putting other elements into a structure from the Materials Project or the Crystallography Open Database and relaxing it with the learned potential PET-OMat"}, "ground_state": {"method": "r²SCAN+rVV10", "program": "our DFT code", "energy_above_hull_meV_per_atom": 28, "magnetic_order": "none"}, "notes_on_the_results": {"notes": ["The highest energy at which Cs 5p holds most of the states is −7.12 eV, and the next band begins 3.75 eV above that.", "The remaining notes are on the crystal's structure and ground state.", "The crystal's relaxation began in space group I4/mcm with 10 atoms in the primitive cell, and ended within 0.03 Å of the higher symmetry of space group P4/mmm."]}, "run_times": {"this_property": ["Our DFT code, r²SCAN+rVV10 single point with density of states, 2 runs (5 atoms, 80 k-points, 891-point k-mesh for the density of states): 11 to 13 s each on 16 vCPUs (Intel Xeon).", "Of these, the runs added for the analysis of the shells (methods run: r²SCAN+rVV10) used 2.9 vCPU-minutes.", "Of these, the runs added for the analysis of the band edges (methods run: r²SCAN+rVV10) used 3.5 vCPU-minutes.", "A calculation may also rest on runs that weren't added for it."]}}